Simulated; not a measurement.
{"material": "ZrW₂ on GaN(10-10)", "family": "contacts to nitride semiconductors", "design": {"semiconductor": "GaN", "face": "(10-10)", "contact": "ZrW2"}, "name": "ZrW₂ on GaN(10-10)", "semiconductor": "GaN", "semiconductor_face": "(10-10)", "contact": "ZrW2", "contact_structure": "relaxed from COD 1540828", "contact_space_group": "Fd-3m", "spin": "none, so any magnetic order is left out", "terminating_element": null, "segregated_element": null, "method": "Periodic cells of alternating semiconductor and contact, each with two interfaces and its own orientation of the contact, which takes the strain. The learned potential PET-MAD chose each cell's endings and arrangement. Our DFT code then relaxed all but the semiconductor's middle in r²SCAN (PAW, 480 eV). A barrier joins r²SCAN's Fermi level to the bulk's HSE06 band edges through the electrostatic potential in that middle, with spin–orbit coupling in the valence edge. It and the interface energy are means of the cell's two interfaces. The interface energy is against the bulk semiconductor and the strained contact, whose strain energy is the learned potential's, at the chemical potentials given, and against the pure element for any added atoms. A relaxation has settled once its forces are under 0.12 eV/Å and the next step promises under 0.03 eV, or once they are under 0.35 eV/Å and two steps have gained under 0.03 eV.", "check_against_measurements": {"summary": "This method failed its comparison with measurements on such contacts. Against published electron barriers of 13 contacts on GaN and AlN, it was 1.16 eV off (root mean square), though studies of n-type and p-type layers differ by more than that among themselves. Within one study, the difference between two contacts was 1.00 eV off, which is worse than the 0.42 eV of predicting none. AlGaN₂, BN, most compounds and interface energies are unchecked. That comparison came before the search was made to favour stoichiometric faces, and a rerun of most of its cases was still worse than predicting none. The calculated gaps of GaN and AlN are 3.15 and 5.61 eV, against a measured 3.43 (Liu et al., MRS Proceedings) and 6.02 (Physical Review B 82, 075208, 2010). So these values are this method's, and aren't known to be a real contact's.", "properties": {}}, "notes": ["every interface is clean and at 0 K; the search lets the outer 3 to 4 Å of each crystal mix, which for a reactive metal can take up most or all of the contact, as that may be only 11 Å thick", "the search is short and can miss the lowest arrangement, and the barriers have no image lowering or band bending", "the k-mesh is shifted to leave out the zone's centre, so states at a band's very edge aren't sampled; a negative barrier means that the Fermi level lies in the band, and its size is rough", "VASP supplied the band edges' small steps from the k-mesh to the true extrema, and the spin–orbit shift"], "caution": "Some of these results are doubtful; see the notes after them.", "electron_barrier_eV": 0.59, "hole_barrier_eV": 2.56, "hse06_band_gap_eV": 3.15, "interface_energy_J_per_m2": 0.48, "values_are": "means over the cells", "cells_without_a_result": 0, "barrier_standard_error_eV": 0.34, "barrier_standard_error_is": "from the difference between a cell's two interfaces", "chemical_potentials_against_the_elements_eV": {"Ga": -0.65, "N": -0.65, "Zr": -0.21, "W": -0.1}, "cells": [{"contact_face": "(111)", "contact_strains_percent": [2.4, -3.7], "area_angstrom2": 49.7, "formula": "Ga40N43W25Zr17", "electron_barrier_eV": 0.59, "hole_barrier_eV": 2.56, "interface_energy_J_per_m2": 0.48, "rough_electron_barriers_at_the_semiconductors_upper_and_lower_faces_from_the_field_in_its_middle_eV": [0.94, 0.25], "k_mesh": [6, 4, 1], "largest_force_eV_per_angstrom": 0.11, "relaxation_settled": true, "thickest_mixed_layer_angstrom": 2.1, "contact_atoms": 42, "contact_atoms_over_3.6_angstrom_from_the_semiconductors": 25, "structure_from_the_learned_potential": {"lattice_angstrom": [[0.0, 5.194, 0.0], [-9.565, 0.0, 0.0], [-1.681, 0.157, 34.821]], "species": ["W", "W", "W", "W", "W", "W", "Zr", "Zr", "Ga", "W", "Zr", "Zr", "N", "N", "N", "Ga", "Zr", "N", "Ga", "Ga", "Ga", "N", "N", "N", "N", "N", "Ga", "Ga", "Ga", "Ga", "N", "Ga", "N", "Ga", "N", "Ga", "N", "Ga", "N", "Ga", "N", "Ga", "N", "Ga", "N", "Ga", "N", "Ga", "N", "Ga", "N", "Ga", "N", "Ga", "N", "Ga", "N", "Ga", "N", "Ga", "N", "Ga", "N", "Ga", "N", "Ga", "N", "Ga", "N", "Ga", "N", "Ga", "N", "Ga", "N", "Ga", "N", "Ga", "Ga", "Ga", "N", "N", "N", "N", "N", "Ga", "Ga", "Ga", "N", "Ga", "Ga", "N", "N", "N", "N", "Zr", "Zr", "W", "W", "Zr", "Zr", "W", "W", "W", "W", "W", "W", "Zr", "Zr", "W", "W", "Zr", "Zr", "W", "W", "W", "W", "W", "W", "Zr", "Zr", "W", "W", "Zr", "Zr"], "cartesian_positions_angstrom": [[-2.999, 0.962, -13.056], [-0.6, 2.224, -13.06], [-7.749, 3.529, -13.025], [-0.603, 4.814, -12.996], [-5.392, 2.248, -12.963], [-5.374, 4.852, -12.935], [-2.997, 3.584, -11.503], [-7.76, 0.852, -11.364], [-9.254, 3.447, -10.874], [-4.611, 0.93, -10.64], [-1.466, 0.899, -10.36], [-6.114, 3.554, -10.192], [-3.248, 5.057, -9.494], [-6.365, 0.69, -9.486], [-9.406, 0.499, -9.165], [-3.316, 2.758, -9.072], [-8.277, 2.083, -8.688], [-6.47, 3.233, -7.529], [-6.36, 5.196, -7.507], [-3.198, 5.112, -7.442], [-0.018, 5.051, -7.344], [-9.487, 3.16, -7.241], [-3.19, 3.174, -7.24], [-7.94, 0.691, -6.514], [-4.795, 0.605, -6.552], [-1.611, 0.568, -6.505], [-4.86, 2.566, -6.5], [-1.563, 2.518, -6.428], [-7.899, 2.677, -6.212], [-4.782, -0.007, -4.632], [-4.809, 3.22, -4.654], [-1.606, -0.025, -4.602], [-1.588, 3.213, -4.61], [-7.964, 0.054, -4.585], [-7.958, 3.305, -4.493], [-6.377, 2.599, -3.682], [-6.377, 0.642, -3.682], [-3.188, 2.599, -3.682], [-3.188, 0.642, -3.682], [0.0, 2.599, -3.682], [0.0, 0.642, -3.682], [-3.188, 0.002, -1.841], [-3.188, 3.239, -1.841], [0.0, 0.002, -1.841], [0.0, 3.239, -1.841], [-6.377, 0.002, -1.841], [-6.377, 3.239, -1.841], [-4.783, 2.599, -0.92], [-4.783, 0.642, -0.92], [-1.594, 2.599, -0.92], [-1.594, 0.642, -0.92], [-7.971, 2.599, -0.92], [-7.971, 0.642, -0.92], [-1.594, 0.002, 0.92], [-1.594, 3.239, 0.92], [-7.971, 0.002, 0.92], [-7.971, 3.239, 0.92], [-4.783, 0.002, 0.92], [-4.783, 3.239, 0.92], [-3.188, 2.599, 1.841], [-3.188, 0.642, 1.841], [0.0, 2.599, 1.841], [0.0, 0.642, 1.841], [-6.377, 2.599, 1.841], [-6.377, 0.642, 1.841], [0.0, 0.002, 3.682], [0.0, 3.239, 3.682], [-6.377, 0.002, 3.682], [-6.377, 3.239, 3.682], [-3.188, 0.002, 3.682], [-3.188, 3.239, 3.682], [-1.584, 2.611, 4.592], [-1.577, 0.657, 4.586], [-7.975, 2.607, 4.605], [-7.985, 0.65, 4.59], [-4.786, 2.587, 4.596], [-4.788, 0.631, 4.602], [-8.063, 5.202, 6.389], [-4.794, 5.151, 6.419], [-1.513, 5.241, 6.408], [-1.552, 3.286, 6.445], [-4.81, 3.2, 6.479], [-7.973, 3.235, 6.495], [-3.162, 0.699, 7.193], [-6.423, 0.533, 7.285], [-3.161, 2.642, 7.316], [-6.388, 2.476, 7.4], [-0.002, 2.662, 7.427], [-9.562, 0.693, 7.503], [-7.038, 4.885, 8.889], [-2.802, 0.202, 8.957], [-3.022, 3.35, 9.128], [-6.445, 2.96, 9.325], [-0.045, 3.047, 9.424], [-4.514, 0.677, 9.881], [-0.012, 0.922, 9.863], [-4.716, 3.776, 10.344], [-1.578, 3.578, 10.545], [-6.248, 1.241, 10.742], [-7.976, 3.628, 11.115], [-3.134, 1.141, 11.49], [-0.75, 4.956, 12.84], [-7.966, 1.085, 12.853], [-0.756, 2.373, 12.872], [-3.14, 3.737, 12.966], [-5.549, 2.404, 12.96], [-5.577, 4.991, 13.021], [-3.13, 1.1, 14.631], [-7.956, 3.677, 14.546], [-9.511, 1.089, 15.102], [-4.738, 3.698, 15.174], [-1.528, 3.694, 15.688], [-6.341, 1.096, 15.707], [-8.706, 2.392, 17.357], [-3.919, 4.994, 17.375], [-8.703, 4.991, 17.356], [-3.919, 2.4, 17.364], [-1.511, 1.097, 17.358], [-6.33, 3.694, 17.384], [-1.514, 3.694, 19.027], [-6.311, 1.099, 19.041], [-7.871, 3.698, 19.606], [-3.108, 1.092, 19.555], [-9.465, 1.095, 20.152], [-4.695, 3.7, 20.128]]}, "structure_relaxed_in_r2scan": {"lattice_angstrom": [[0.0, 5.194, 0.0], [-9.565, 0.0, 0.0], [-1.652, 0.118, 34.801]], "species": ["W", "W", "W", "W", "W", "W", "Zr", "Zr", "Ga", "W", "Zr", "Zr", "N", "N", "N", "Ga", "Zr", "N", "Ga", "Ga", "Ga", "N", "N", "N", "N", "N", "Ga", "Ga", "Ga", "Ga", "N", "Ga", "N", "Ga", "N", "Ga", "N", "Ga", "N", "Ga", "N", "Ga", "N", "Ga", "N", "Ga", "N", "Ga", "N", "Ga", "N", "Ga", "N", "Ga", "N", "Ga", "N", "Ga", "N", "Ga", "N", "Ga", "N", "Ga", "N", "Ga", "N", "Ga", "N", "Ga", "N", "Ga", "N", "Ga", "N", "Ga", "N", "Ga", "Ga", "Ga", "N", "N", "N", "N", "N", "Ga", "Ga", "Ga", "N", "Ga", "Ga", "N", "N", "N", "N", "Zr", "Zr", "W", "W", "Zr", "Zr", "W", "W", "W", "W", "W", "W", "Zr", "Zr", "W", "W", "Zr", "Zr", "W", "W", "W", "W", "W", "W", "Zr", "Zr", "W", "W", "Zr", "Zr"], "cartesian_positions_angstrom": [[-3.059, 0.987, -12.999], [-0.635, 2.228, -13.049], [-7.799, 3.55, -12.967], [-0.647, 4.843, -13.0], [-5.442, 2.276, -12.937], [-5.429, 4.877, -12.966], [-3.023, 3.631, -11.501], [-7.769, 0.838, -11.357], [-9.451, 3.459, -10.835], [-4.593, 0.961, -10.669], [-1.483, 0.919, -10.364], [-6.095, 3.677, -10.181], [-3.216, 5.039, -9.443], [-6.405, 0.575, -9.456], [-9.427, 0.568, -9.144], [-3.403, 2.822, -9.077], [-8.256, 2.136, -8.76], [-6.46, 3.233, -7.482], [-6.368, 5.207, -7.502], [-3.188, 5.121, -7.436], [-0.008, 5.072, -7.365], [-9.48, 3.173, -7.236], [-3.187, 3.179, -7.225], [-7.944, 0.686, -6.479], [-4.79, 0.616, -6.526], [-1.603, 0.582, -6.485], [-4.859, 2.574, -6.494], [-1.551, 2.531, -6.441], [-7.907, 2.667, -6.232], [-4.784, -0.005, -4.644], [-4.806, 3.226, -4.628], [-1.604, -0.021, -4.617], [-1.588, 3.218, -4.595], [-7.964, 0.047, -4.603], [-7.959, 3.297, -4.49], [-6.377, 2.599, -3.682], [-6.377, 0.642, -3.682], [-3.188, 2.599, -3.682], [-3.188, 0.642, -3.682], [0.0, 2.599, -3.682], [0.0, 0.642, -3.682], [-3.188, 0.002, -1.841], [-3.188, 3.239, -1.841], [0.0, 0.002, -1.841], [0.0, 3.239, -1.841], [-6.377, 0.002, -1.841], [-6.377, 3.239, -1.841], [-4.783, 2.599, -0.92], [-4.783, 0.642, -0.92], [-1.594, 2.599, -0.92], [-1.594, 0.642, -0.92], [-7.971, 2.599, -0.92], [-7.971, 0.642, -0.92], [-1.594, 0.002, 0.92], [-1.594, 3.239, 0.92], [-7.971, 0.002, 0.92], [-7.971, 3.239, 0.92], [-4.783, 0.002, 0.92], [-4.783, 3.239, 0.92], [-3.188, 2.599, 1.841], [-3.188, 0.642, 1.841], [0.0, 2.599, 1.841], [0.0, 0.642, 1.841], [-6.377, 2.599, 1.841], [-6.377, 0.642, 1.841], [0.0, 0.002, 3.682], [0.0, 3.239, 3.682], [-6.377, 0.002, 3.682], [-6.377, 3.239, 3.682], [-3.188, 0.002, 3.682], [-3.188, 3.239, 3.682], [-1.583, 2.609, 4.604], [-1.578, 0.659, 4.565], [-7.977, 2.607, 4.621], [-7.984, 0.651, 4.574], [-4.786, 2.589, 4.614], [-4.787, 0.634, 4.591], [-8.063, 5.209, 6.396], [-4.793, 5.167, 6.438], [-1.513, 5.246, 6.41], [-1.548, 3.294, 6.426], [-4.81, 3.212, 6.472], [-7.976, 3.24, 6.482], [-3.153, 0.716, 7.18], [-6.429, 0.548, 7.275], [-3.154, 2.653, 7.32], [-6.393, 2.483, 7.412], [-0.005, 2.659, 7.445], [-9.565, 0.696, 7.461], [-7.066, 4.887, 8.908], [-2.768, 0.219, 8.964], [-3.002, 3.402, 9.088], [-6.476, 2.963, 9.31], [-0.033, 3.006, 9.424], [-4.502, 0.659, 9.863], [-0.016, 0.911, 9.915], [-4.723, 3.753, 10.292], [-1.597, 3.533, 10.576], [-6.233, 1.213, 10.749], [-8.036, 3.59, 11.111], [-3.162, 1.108, 11.489], [-0.748, 4.933, 12.865], [-7.966, 1.062, 12.856], [-0.749, 2.346, 12.889], [-3.143, 3.703, 12.926], [-5.542, 2.399, 12.972], [-5.583, 4.986, 12.983], [-3.141, 1.087, 14.636], [-7.955, 3.66, 14.54], [-9.515, 1.064, 15.13], [-4.752, 3.683, 15.186], [-1.542, 3.678, 15.7], [-6.352, 1.084, 15.717], [-8.716, 2.375, 17.363], [-3.924, 4.977, 17.37], [-8.708, 4.971, 17.355], [-3.936, 2.385, 17.37], [-1.531, 1.081, 17.363], [-6.328, 3.679, 17.372], [-1.512, 3.672, 19.036], [-6.319, 1.083, 19.042], [-7.899, 3.676, 19.583], [-3.12, 1.082, 19.548], [-9.473, 1.07, 20.164], [-4.71, 3.69, 20.13]]}}], "notes_on_the_results": {"known_limit": "This design's search didn't favour stoichiometric faces.", "notes": ["in cell 1 one or more of the contact's atoms have at least four N neighbours, as in their nitride, which the mixed layer's thickness can miss; the barrier is that of this reacted interface", "the chemical potentials given are in the middle of the range that the two crystals allow; the search could add or remove atoms at those, as if from a reservoir, and the interface energy includes what that gained; had the two crystals been their only source, with pure elements left over, the same cells would give about 0.9 J/m², or less if those elements reacted in turn", "at electron barriers under 0.29 eV the Fermi level is inside r²SCAN's own conduction band, whose electrons may hold the barrier up", "in its cell the two crystals have mixed, so the interface isn't abrupt: the barrier there is that of the mixed layer found, and not of the contact's own crystal and face, and the interface energy includes the heat of that reaction, as far as this thin cell and short search let it go"]}, "run_times": ["structure search with the learned potential PET-MAD (125 atoms): 640 s on 16 vCPUs (AMD EPYC).", "r²SCAN relaxation in our DFT code (125 atoms): 257 s on 16 vCPUs (AMD EPYC).", "r²SCAN single point in our DFT code (125 atoms): 1,496 s on 16 vCPUs (Intel Xeon)."]}